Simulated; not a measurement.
{"formula": "Zr3FePd12", "space_group": "P4/mmm", "property": "Bader charges", "method": {"name": "r²SCAN, with Bader's analysis of the density", "program": "our DFT code", "known_error": "In our tests on over 100 crystals, our DFT code's and VASP's mean charges of an element differed by 0.01 e in the median, and by about 0.3 e at most, in perchlorates, where our DFT code's match a calculation with all the electrons."}, "notes": ["Sites are numbered by element in the order of the structure's list, and are given only where an element's atoms differ by 0.05 e or more.", "A Bader charge is not an oxidation state: in a salt it's usually smaller, and in an alloy it also counts how the atoms share the space.", "Our own script averages the atoms' charges, and gives any maximum of the density on a bond between two like atoms of a non-metal or metalloid to those atoms.", "Electrons between the atoms, as in an electride, count as an atom's unless the density has a maximum there.", "The remaining notes are on the crystal's structure and ground state.", "r²SCAN can give a metal moments that are too large, or that the real one lacks, and can choose the wrong order."], "values": {"mean_charges_e": {"Zr": 1.81, "Fe": 0.82, "Pd": -0.52}, "charges_of_unlike_sites_e": {"Pd1": -0.6, "Pd2": -0.31, "Pd3": -0.59, "Pd4": -0.58, "Pd5": -0.47}, "mean_basin_volumes_Å3": {"Zr": 12.4, "Fe": 11.3, "Pd": 16.8}}, "structure": {"cell": {"a": 3.974, "c": 15.814}, "sites": [["Zr", "1a", 0, 0, 0], ["Zr", "2g", 0, 0, 0.2575], ["Fe", "1b", 0, 0, 0.5], ["Pd", "1c", 0.5, 0.5, 0], ["Pd", "1d", 0.5, 0.5, 0.5], ["Pd", "2h", 0.5, 0.5, 0.2525], ["Pd", "4i", 0, 0.5, 0.1263], ["Pd", "4i", 0, 0.5, 0.38]], "relaxed_in": "r²SCAN", "starting_structure": "a calculated one from the Alexandria database"}, "ground_state": {"method": "r²SCAN", "program": "our DFT code", "energy_above_hull_meV_per_atom": 0, "magnetic_order": "antiferromagnetic"}, "run_times": {"this_property": ["Our DFT code, r²SCAN single point with Bader charges (32 atoms, 320 k-points, spin-polarised): 2.9 min on 16 vCPUs (AMD EPYC)."]}}